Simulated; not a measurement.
{"series": "A molecule breaks one of a surface atom's bonds (the etchant: F₂; the proton's relay: none; the surface: Si(100)-(2×1), with one H on each dimer atom; the site: 1; the atom's end groups: H; the atom's bonds to the solid: 3; the kind of bond: one to the solid)", "what_changes": "the bond", "about": "These values are gathered from the members' own records, and the series may have further members that aren't given here. A pair of members is compared in the methods that have both. The methods disagree on it if two put it in opposite orders, each by more than any stated margin, and it's otherwise too close to tell if one is within that margin. Signs are counted likewise. A percentage is null where the mean size is within the margin. Agreement between methods doesn't show that they're right.", "quantities": [{"quantity": "the reaction energy, in eV", "methods_and_checks": ["Plane-wave PAW DFT on slabs in the DFT code, with no zero-point terms. A learned potential proposed the structures, r²SCAN+rVV10 converged them, and any other method is a single point on those. Where 17 saddles from the same search were set against experiments, mostly for small molecules on silicon and metals, r²SCAN+rVV10's energy from the gas was off by 0.38 eV on average (70% of their mean size), and too low in 16. Against seven measured activation energies of eliminations from silanes, halodisilanes and germanes in the gas, r²SCAN+rVV10 with zero-point terms was off by 0.18 eV on average (8%), and missed our mark on the changes between like reactions (0.28 eV off, or about 100% of their mean size). On those molecules ωB97M-V (7%) and CCSD(T) (5%) met our marks. The highest step of one atom's removal didn't predict the measured activation energies of eight whole etches of Si and SiO₂, and missed our mark. Three of those, all by halogens or their atoms, had a stage for which no path to a stable product was found, and the other five were off by 0.8 eV on average (about 80%). RPBE has no dispersion term, so can put a state that dispersion binds, as it does a large adsorbed molecule, far too high. The methods' agreement is therefore also counted without it."], "members": [{"member": "to *Si (a back bond)", "note": "Its own record lists a doubt. A search for the etchant's first reaction there has a record of its own. It's to the lowest product found. The first search's product gives -6.92 eV in r²SCAN+rVV10.", "r²SCAN+rVV10": -7.0, "HSE06-D3(BJ)": -6.75, "rev-vdW-DF2": -6.66, "RPBE": -6.03, "ωB97M-V": -7.14}, {"member": "to *SiH (a dimer bond)", "note": "Its own record lists a doubt. A search for the etchant's first reaction there has a record of its own. It's to the lowest product found. The first search's product gives -7.86 eV in r²SCAN+rVV10.", "r²SCAN+rVV10": -7.94, "HSE06-D3(BJ)": -7.77, "rev-vdW-DF2": -7.57, "RPBE": -6.98, "ωB97M-V": -8.06}], "agreement": {"margin": 0.03, "all methods but RPBE": {"on_each_member's_sign": {"agree": 2, "disagree": 0}, "on_each_pair's_order": {"agree": 1, "disagree": 0}}, "all methods": {"on_each_member's_sign": {"agree": 2, "disagree": 0}, "on_each_pair's_order": {"agree": 1, "disagree": 0}}, "HSE06-D3(BJ) against r²SCAN+rVV10": {"on_each_member's_sign": {"agree": 2, "disagree": 0}, "on_each_pair's_order": {"agree": 1, "disagree": 0}, "mean_difference": 0.21, "mean_absolute_difference_as_percent_of_the_mean_size": 2.8, "mean_absolute_difference_in_changes_between_members_as_percent_of_their_mean_size": 8.5}, "rev-vdW-DF2 against r²SCAN+rVV10": {"on_each_member's_sign": {"agree": 2, "disagree": 0}, "on_each_pair's_order": {"agree": 1, "disagree": 0}, "mean_difference": 0.355, "mean_absolute_difference_as_percent_of_the_mean_size": 4.8, "mean_absolute_difference_in_changes_between_members_as_percent_of_their_mean_size": 3.2}, "ωB97M-V against r²SCAN+rVV10": {"on_each_member's_sign": {"agree": 2, "disagree": 0}, "on_each_pair's_order": {"agree": 1, "disagree": 0}, "mean_difference": -0.13, "mean_absolute_difference_as_percent_of_the_mean_size": 1.7, "mean_absolute_difference_in_changes_between_members_as_percent_of_their_mean_size": 2.1}, "RPBE against r²SCAN+rVV10": {"on_each_member's_sign": {"agree": 2, "disagree": 0}, "on_each_pair's_order": {"agree": 1, "disagree": 0}, "mean_difference": 0.965, "mean_absolute_difference_as_percent_of_the_mean_size": 12.9, "mean_absolute_difference_in_changes_between_members_as_percent_of_their_mean_size": 1.1}}}]}